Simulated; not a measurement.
{"formula": "AgZn2GaAl", "space_group": "P2_1/m", "property": "optical response and colour of a metal", "method": {"name": "r²SCAN", "program": "dft", "known_error": "In our tests on 21 metals, its reflectance near 633 nm missed the measured one by 4 percentage points in the median, but by 19 to 28 in copper, TiN and AuAl₂, and in an earlier test by 38 in VN."}, "notes": ["The spectrum is that of independent particles, without local fields or spin–orbit coupling. The free electrons' damping isn't calculated, but taken as 0.1 eV. The transitions between bands are smeared by 0.1 eV, and their lifetimes, which would smooth peaks and dips, are left out.", "A reflectance is a flat surface's at normal incidence, and the colour is that of its mirror reflection in daylight. They and ε are means over polarisations. The film is free-standing and has that mean ε, and the sunlight is AM1.5G. The sphere is far smaller than the wavelength, and a value for a range is a mean over photon energy.", "r²SCAN puts the filled d bands of Ag too high, so any transitions from them begin too low, in a true metal by some tenths of an eV.", "The lowest plasmon is taken as the first energy at which ε₁ rises through zero with an ε₂ under 2, or under 5 if that zero is sharp. The strongest peak of energy loss can lie far higher. Over 8 eV ε₁ often grazes zero, so the plasmon can be many eV wide, and another zero could have counted. Its energy hasn't been tested against measurement."], "values": {"unscreened_plasma_energy_of_free_electrons_eV": 6.47, "least_unscreened_plasma_energy_over_polarisations_eV": 5.93, "polarisation_of_plasmon_and_onset": "in the direction in which the crystal conducts best", "lowest_plasmon_eV": 12.71, "interband_onset_eV": null, "reflectance_percent": {"450 nm": 73, "550 nm": 73, "633 nm": 72, "650 nm": 72}, "permittivity_at_633_nm": {"ε1": -18, "ε2": 33}, "interband_ε2": {"0.5 eV": 89, "0.75 eV": 58, "1 eV": 46, "1.25 eV": 43, "1.5 eV": 40, "2 eV": 32, "3 eV": 14, "5 eV": 2.7}, "plasmonic_quality_−ε1/ε2_at_633_nm": 0.55, "colour_CIELAB": {"L*": 88, "a*": 0, "b*": 0, "C*": 0}, "sunlight_absorbed_by_an_opaque_piece_percent": 25, "daylight_through_a_10_nm_film_percent": 13, "width_of_hyperbolic_range_eV": 0.0, "absorption_of_a_small_sphere_in_water_um2_per_um3": {"400 to 700 nm": 8.2, "700 to 1350 nm": 3.0}, "mean_interband_ε2_from_800_to_2500_nm": 52}, "structure": {"cell": {"a": 5.643, "b": 4.261, "c": 7.192, "beta": 101.46}, "sites": [["Ag", "2e", 0.046, 0.25, 0.2092], ["Zn", "2e", 0.3837, 0.25, 0.5619], ["Zn", "2e", 0.8836, 0.25, 0.5446], ["Ga", "2e", 0.7211, 0.25, 0.8852], ["Al", "2e", 0.5593, 0.25, 0.2028]], "relaxed_in": "r²SCAN", "starting_structure": "a calculated one from the Alexandria database"}, "ground_state": {"method": "r²SCAN", "program": "dft", "energy_above_hull_meV_per_atom": 79, "magnetic_order": "none"}, "notes_on_the_results": {"notes": ["The free electrons' plasma energy is 6.47 eV (6.9 along b, 6.6 at 3° from c and 5.9 nearly perpendicular to the bc plane). The plasmon is given for light polarised in the direction in which the crystal conducts best. With the transitions between bands, the lowest plasmon lies at 12.71 eV, where that polarisation's ε₁ rises through zero and ε₂, with the free electrons' part, is 0.74.", "For light polarised in the direction in which the crystal conducts best, the ε₂ of the transitions between bands is already over 1 at 0.3 eV, the lowest energy that is looked at, so no onset is given. A clear window, in which it stays under 1 just above the plasmon, is looked for only where the plasmon lies under 5 eV.", "At 633 nm, depending on the polarisation, the reflectance runs from 69 to 76%, a contrast of 7 points.", "The absorption of a small sphere of it in water has no strong, clear peak between 0.5 and 5 eV, but rises to 112 μm² per μm³ by 5 eV. The sphere's plasmon needs ε₁ near −3.5 and a small ε₂."]}, "run_times": {"this_property": ["r²SCAN single point with independent-particle optics (10 atoms, 336 k-points, 168-point k-mesh for the optics, 113 bands, k·p interpolation between the k-points): 82 s on 4 vCPUs (AMD EPYC)."]}}